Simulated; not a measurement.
{"formula": "Li2BaIrBr8", "space_group": "P2/m", "property": "band gap", "method": {"name": "HSE06, without phonons or spin–orbit coupling", "program": "The DFT code (and the DFT code for the ground state's spin–orbit coupling)", "known_error": "In our one test on a magnet of a 4d or 5d metal HSE06's gap was about 2 eV wider than the measured one, and in 44 magnetic insulators of 3d metals it missed by 0.7 eV on average."}, "notes": ["Whether the gap is direct is judged in the zone of the magnetic cell, which is twice as large as the crystal's primitive cell and folds its bands.", "HSE06 with spin–orbit coupling isn't set up here for magnets.", "Spin–orbit coupling, which is left out, may change this gap.", "An atomic sphere holds only a third to three quarters of a 4d or 5d ion's spin.", "The remaining notes are on the crystal's structure and ground state.", "The ground state's two gaps alone don't show whether spin–orbit coupling has inverted the bands.", "Without a U, r²SCAN+rVV10 can turn an insulating oxide or halide with moments into a metal.", "The magnetic orders were compared without spin–orbit coupling, which is strong on Ir, and can change which is lowest.", "r²SCAN+rVV10 can give a metal moments that are too large, or that the real one lacks, and can choose the wrong order."], "values": {"band_gap_eV": 0.82, "gap_type": "indirect", "least_direct_gap_eV": 1.09, "band_gap_with_spin_orbit_eV": null, "sizes_of_the_largest_moments_within_atomic_spheres_μB": {"Ir": 0.53}}, "structure": {"cell": {"a": 6.18, "b": 8.857, "c": 6.479, "beta": 110.33}, "sites": [["Li", "2i", 0, 0.2321, 0], ["Ba", "1c", 0, 0, 0.5], ["Ir", "1f", 0, 0.5, 0.5], ["Br", "2m", 0.2933, 0, 0.1782], ["Br", "2n", 0.2352, 0.5, 0.2652], ["Br", "4o", 0.2489, 0.3032, 0.7449]], "relaxed_in": "r²SCAN+rVV10", "starting_structure": "a calculated one from the Alexandria database"}, "ground_state": {"method": "r²SCAN+rVV10", "program": "The DFT code, and the DFT code for spin–orbit coupling, in r²SCAN's locally collinear form", "energy_above_hull_meV_per_atom": 83, "band_gap_eV": 0.0, "band_gap_with_spin_orbit_eV": 0.22, "magnetic_order": "antiferromagnetic"}, "notes_on_the_results": {"notes": ["The structure was relaxed as a metal's, since r²SCAN+rVV10 leaves it no gap.", "The remaining notes are on the crystal's structure and ground state.", "Spin–orbit coupling takes the ground state's largest spin moment from 0.40 to 0.05 μB.", "The run with the coupling has a gap of 0.22 eV, and the ground state has none without it, where one under 0.05 eV counts as none. The spins' common axis was held where it started, and another may be lower in energy.", "With spin–orbit coupling, Ir's spin density can point many ways within each atom, and r²SCAN has no unique form for that. The run with it takes the locally collinear form, which follows the spin's direction at each point. The gap and Ir's spin can depend strongly on that choice, and on the code. The projected form, which is the DFT code's default and takes only the spin along one axis, tends to give narrower gaps, and the multicollinear form wider ones. None is known to be the most accurate."]}, "run_times": {"this_property": ["HSE06 single point with band energies, 2 runs (24 atoms, 24 k-points, spin-polarised): 1.8 min (bands at 5 k-points) and 2.1 min (bands at 7 k-points) on 32 vCPUs (Intel Xeon).", "PBEsol+U single point (24 atoms, 6 k-points, spin-polarised): 17 s on 4 vCPUs (Intel Xeon).", "HSE06 single point (24 atoms, 24 k-points, spin-polarised): 82 s on 32 vCPUs (Intel Xeon).", "Together these used 2.8 vCPU-hours."]}}